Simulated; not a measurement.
{"fragment": "CH2CHCCH", "formula": "C4H4", "face": "Mo(110)", "about": "Part of a network of reactions for the thermal atomic layer deposition of Mo on itself. The slab was cut from the crystal at rev-vdW-DF2's lattice (a = 3.149 Å), and is 6.7 Å thick, with its lowest 50% of atoms held. In rev-vdW-DF2's tests of this slab with Cl, CO and an adatom, a finer k-mesh than the energies' moved an energy of adsorption by up to 0.03 eV (1.5%), a wider cell (where the site was the same) by 0.02 eV (0.8%), and more held layers by 0.02 eV (0.9%), where the percentages are of those energies' mean size. ", "method": "Plane-wave PAW DFT. rev-vdW-DF2 made the structures and vibrations, from starts that learned potentials proposed, and r²SCAN+rVV10, optB88-vdW and RPBE are single points on those structures. optB88-vdW is close kin to rev-vdW-DF2, so their agreement shows little, and RPBE has no dispersion, so it binds large fragments too weakly. A star marks what is adsorbed. Each fragment is alone in its cell on a clean face, where a film that grows is crowded and rough. Energies are electronic, with no zero-point energy unless they say so. The slab is Mo64, with its lowest 32 atoms held, in a cell of 1.12 nm² by 22.5 Å, with a dipole correction. Its k-mesh is 2×2 shifted for structures and 3×3 for energies, which are extrapolated from a Gaussian smearing of 0.2 eV. Each energy had a search for lower electronic states. rev-vdW-DF2's also tested for a magnet, and the other methods have spin only where it found one. Free molecules and solids were relaxed in rev-vdW-DF2 too, in cells and meshes of their own, and each method has one cutoff for them and the slab. Atoms count as bonded within 1.22 times the sum of their covalent radii plus 0.1 Å, and hollows of different stacking aren't told apart. Wavenumbers are with the slab held still, so by the reduced mass the stretch of a bond to one of its atoms is too low, by up to about half where that atom is much the lighter.", "search": "The learned potential PET-MAD relaxed 56 starts, which were made by docking it at random sites. It then tried 32 changes to the lowest. Another learned potential relaxed 96 more starts. DFT relaxed 3 of the proposed structures.", "known_errors": ["Against 9 binding energies of H, O and small molecules on Ru, Rh and Ir, derived from measurements, the mean absolute error was 0.33 eV (29% of the mean size) in rev-vdW-DF2, 0.49 (43%) in r²SCAN+rVV10, 0.33 (29%) in optB88-vdW and 0.29 (25%) in RPBE. In rev-vdW-DF2, all of them were too strong. RPBE's error is mostly that of NH₃ and two alkanes, which it binds too weakly or not at all. In rev-vdW-DF2, 7 differences between them of over 0.2 eV (0.61 on average) were 25% off, and 100% had the right sign. So rev-vdW-DF2 missed our pass mark (0.2 eV and 25%, with differences under 50% off and 85% right in sign). Trends between faces are barely tested. No measured case had a halogen, a precursor or a large ligand, or was on Mo or a compound.", "A random 75 early fragments were searched again, about three times as hard and from another seed. In rev-vdW-DF2 that found a state over 0.1 eV lower (3% of a mean formation energy) in 6 of them, by at most 0.8 eV. The larger ones among them had had about 50 to 65 starts on PET-MAD, where later ones have 112."], "adsorption_energy_eV": {"reaction": "CH2CHCCH(g) → CH2CHCCH*", "rev-vdW-DF2": -4.9, "r²SCAN+rVV10": -5.35, "optB88-vdW": -4.64, "RPBE": -3.61, "range": "1.74 eV, 38% of their mean size (0.71 eV without RPBE)", "signs": "agree"}, "formation_energy_eV": {"reaction": "4 CH4(g) → CH2CHCCH* + 6 H2(g)", "rev-vdW-DF2": 2.0, "r²SCAN+rVV10": 2.28, "optB88-vdW": 2.16, "RPBE": 3.51, "range": "1.51 eV, 61% of their mean size (0.28 eV without RPBE)", "signs": "agree"}, "desorption": {"about": "Whole, by detailed balance with an ideal gas, assuming that every collision sticks with no barrier, on 15 sites a nm². It may react sooner. The adsorbate's atoms vibrate harmonically on a rigid slab, with imaginary modes and those under 50 cm⁻¹ raised to that, which understates the entropy of what is loosely bound.", "°C": [200, 300, 400], "rev-vdW-DF2_zero_point_change_on_adsorbing_eV": -0.01, "free_energy_of_adsorption_at_10_Pa_eV": {"rev-vdW-DF2": [-3.48, -3.17, -2.87], "r²SCAN+rVV10": [-3.93, -3.62, -3.32], "optB88-vdW": [-3.21, -2.91, -2.6], "RPBE": [-2.19, -1.88, -1.57]}, "log10_rate_constant_per_s": {"rev-vdW-DF2": [-33.0, -23.9, -17.5], "r²SCAN+rVV10": [-37.8, -27.9, -20.9], "optB88-vdW": [-30.2, -21.5, -15.5], "RPBE": [-19.2, -12.5, -7.8], "range": [18.6, 15.4, 13.1], "range_without_RPBE": [7.6, 6.4, 5.4]}}, "in_rev-vdW-DF2": {"bonded": "C to 3 Mo (×3); C to 1 Mo; H to 1 Mo", "bonds_to_the_slab_Å": {"C1–Mo(s)": [2.2, 2.32, 2.34], "C3–Mo(s)": [2.17, 2.19, 2.46], "C4–Mo(s)": [2.21], "C6–Mo(s)": [2.37, 2.47, 2.47], "H8–Mo(s)": [2.07]}, "own_bonds_Å": {"C1–H2": 1.1, "C1–C3": 1.42, "C3–C4": 1.43, "C4–H5": 1.09, "C4–C6": 1.48, "C6–H7": 1.11, "C6–H8": 1.15}, "bader_charge_e": -1.53, "bader_charges_e": {"C1": -0.57, "H2": 0.06, "C3": -0.55, "C4": -0.12, "H5": 0.06, "C6": -0.4, "H7": 0.03, "H8": -0.04}, "work_function_eV": {"clean": 4.84, "with_it": 4.38}, "d_band_centre_of_the_bonded_atoms_when_clean_eV": -0.21, "largest_move_of_a_slab_atom_Å": 0.1, "wavenumbers_cm-1": "193 234 279 298 336 422 455 497 544 662 728 751 858 998 1007 1056 1120 1220 1313 1403 2405 2852 2944 3046", "poses_and_their_eV_above_it_on_the_structures_mesh": [["C to 3 Mo (×3); C to 1 Mo; H to 1 Mo", 0.0], ["C to 3 Mo (×2); C to 1 Mo; C to 2 Mo; H to 1 Mo", 0.27], ["C to 3 Mo (×2); C to 2 Mo (×2)", 0.34]], "structure_Å": "C1 0.00 0.00 1.62; H2 -0.41 0.26 2.61; C3 0.99 -1.01 1.54; C4 1.94 -1.82 2.23; H5 2.60 -1.45 3.03; C6 1.98 -3.24 1.82; H7 2.76 -3.83 2.36; H8 0.96 -3.75 2.02; Mo(s) -0.45 -1.64 0.02; Mo(s) -1.27 0.94 0.09; Mo(s) 1.46 0.90 0.06; Mo(s) 2.43 -1.70 0.08; Mo(s) 0.56 -4.20 0.04; Mo(s) 3.34 -4.26 0.04"}, "run_times": ["a search for a fragment's poses with the learned potential PET-MAD (72 atoms): 120 s on 16 vCPUs (AMD EPYC).", "relaxations with a learned potential, and not DFT (72 atoms): 10 s on one shared H100.", "rev-vdW-DF2 relaxation of a slab, 4 runs (64 to 72 atoms): 29 to 68 s each on 16 vCPUs (AMD EPYC).", "rev-vdW-DF2 single point on a slab, with a search for lower electronic states, 3 runs (64 to 72 atoms): 19 to 300 s each on 16 vCPUs (AMD EPYC).", "r²SCAN+rVV10 single point on a slab, with a search for lower electronic states, 2 runs (64 to 72 atoms): 111 to 123 s each on 16 vCPUs (AMD EPYC).", "optB88-vdW single point on a slab, with a search for lower electronic states, 2 runs (64 to 72 atoms): 37 to 49 s each on 16 vCPUs (AMD EPYC).", "RPBE single point on a slab, with a search for lower electronic states, 2 runs (64 to 72 atoms): 29 to 32 s each on 16 vCPUs (AMD EPYC).", "rev-vdW-DF2 force constants of an adsorbate by finite differences in the DFT code, 2 runs (72 atoms): 323 to 325 s each on 16 vCPUs (AMD EPYC)."]}